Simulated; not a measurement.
{"formula": "NaTl3Pu2Se6", "space_group": "C2/m", "property": "magnetic ordering temperature, exchange couplings and magnons", "method": {"name": "r²SCAN linear response, with a classical Monte Carlo", "program": "The DFT code and UppASD 6.0.2", "known_error": "Our tests had too few crystals with such spins to give its error."}, "notes": ["These values belong to the calculated collinear order, which may well not be the real one, and another order would have others.", "The spins are turned slightly, with all the electrons free to relax, and the energy is mapped on E = −Σ J e·e over pairs of unit vectors, so a positive J favours parallel spins.", "The response is on a k-mesh of 60 points, with 252 empty bands and a smearing of 0.05 eV.", "The Curie–Weiss temperature is much rougher than an ordering temperature, and can have the wrong sign where couplings compete.", "With the same couplings, quantum spins S would have mean-field and Curie–Weiss temperatures (S + 1)/S times as large as these classical ones.", "An element's sites are numbered as they come in the structure.", "The remaining notes are on the crystal's structure and ground state.", "A partly filled 5f shell has several states in r²SCAN, and a calculation can end in one that is up to 0.1 eV per atom above the lowest, with another gap and another ranking of the magnetic orders.", "r²SCAN puts the filled 5f levels of plutonium too high and the empty ones too low, so the real gap may be much wider than r²SCAN's.", "r²SCAN+rVV10 can choose the wrong magnetic order, or give one to a crystal that really has none."], "caution": "Some of these results are doubtful; see the notes after them.", "structure": {"cell": {"a": 7.29, "b": 12.547, "c": 7.914, "beta": 107.41}, "sites": [["Na", "2a", 0, 0, 0], ["Tl", "2d", 0, 0.5, 0.5], ["Tl", "4h", 0, 0.1579, 0.5], ["Pu", "4g", 0, 0.3318, 0], ["Se", "4i", 0.2873, 0, 0.7995], ["Se", "8j", 0.2494, 0.1783, 0.2138]], "relaxed_in": "r²SCAN+rVV10", "starting_structure": "a calculated one from the Alexandria database"}, "values": {"neel_temperature_K": null}, "ground_state": {"method": "r²SCAN+rVV10", "program": "dft", "energy_above_hull_meV_per_atom": 7, "magnetic_order": "antiferromagnetic"}, "notes_on_the_results": {"notes": ["Because of the f moments of Pu, none of the figures below is given as a value.", "In this calculation it is an insulator, with a gap of 0.35 eV. That is judged on a k-mesh, between whose points so narrow a gap may close. Its spins are Pu 4.04 μB, with what they induce around them. The moments on Se1 (0.12 μB) and Se2 (0.12 μB) count as induced, and not as spins. Spin–orbit coupling is left out, and the functional describes the f moments of Pu badly, so what follows may be far from the truth.", "The chief couplings in meV, each with the first atom's number of such neighbours and how their spins lie: Pu–Pu +17.2 (1 at 4.18 Å, parallel), −0.2 (1 at 4.18 Å, opposed), +15.5 (1 at 4.22 Å, parallel), +0.33 (4 at 7.26 Å, half opposed), +0.5 (2 at 7.29 Å, opposed), −0.40 (1 at 7.93 Å, parallel), −0.26 (1 at 7.93 Å, opposed). They are chosen by strength, number and nearness, and the strongest left out is Pu–Pu −1.1 (1 at 12.27 Å, parallel), −0.7 (3 at 12.27 Å, 67% opposed).", "All of one atom's couplings add up to: Pu +33.0 meV. In such a sum each counts as positive where it favours this order. The model fades them out between 7 and 14 Å, and each sum is of the faded ones, though the chief couplings are given whole. Pairs that the crystal's symmetry relates have different couplings in this order, which no Heisenberg model on a rigid lattice would give. One cause may be that the order strains the cell, so that the pairs' lengths differ from those listed by up to 0.05 Å. The couplings are therefore averaged, and then add up to: Pu +15.4 meV. In the model, parallel spins lie 7.6 meV per spin below this order, with the structure held.", "Cooled in UppASD, the model ends in another collinear order, 11 meV per spin below this order. That gain is 59.1% of the cooled state's energy. In that state the Pu–Pu pairs at 4.18 Å that are opposed in this order have a mean cosine of +1.00, and the Pu–Pu pairs at 7.29 Å that are opposed in this order have a mean cosine of +1.00. That is for the averaged couplings. With those that were calculated, a small turn lowers this order's energy markedly, so a canted state or another order may lie lower.", "In a classical Monte Carlo (UppASD) the cooled state orders at 87 K, against 146 K in mean field. That state isn't the collinear order that was calculated. Couplings from small turns may not hold so far from the calculated order, so they suggest only that turning some spins would lower it. The Curie–Weiss temperature is +119 K for these classical spins.", "The remaining notes are on the crystal's structure and ground state.", "The ground state's moments on plutonium are the spins alone, without the orbital moments that spin–orbit coupling brings. The real moments on plutonium, and their order, may be quite different, or they may vanish.", "In its magnetic order, a distortion strains the crystal by up to 1.0% and shifts atoms by up to 0.01 Å, which is averaged out in the structure that is given.", "The ground state's band edges weren't searched for again with spin–orbit coupling, so its gap with that may be too wide."]}, "run_times": {"this_property": ["r²SCAN single point (24 atoms, 24 k-points, spin-polarised, light settings): 2.3 min on 16 vCPUs (Intel Xeon).", "r²SCAN single point with exchange couplings (24 atoms, 60 k-points, spin-polarised): 58 min on 32 vCPUs (Intel Xeon).", "UppASD, classical Heisenberg Monte Carlo temperature scan with the model's ground state (4 spins and 120 couplings per cell, supercells of some thousands of spins): 23 s on 16 vCPUs (Intel Xeon).", "Together these used 32 vCPU-hours."]}}